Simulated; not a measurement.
{"formula": "BiSeI", "space_group": "Pnma", "property": "Bader charges", "method": {"name": "r²SCAN+rVV10, with Bader's analysis of the density", "program": "our DFT code", "known_error": "In our tests on over 100 crystals, our DFT code's and VASP's mean charges of an element differed by 0.01 e in the median, and by about 0.3 e at most, in perchlorates, where our DFT code's match a calculation with all the electrons."}, "notes": ["A Bader charge is not an oxidation state: in a salt it's usually smaller, and in an alloy it also counts how the atoms share the space.", "Our own script averages the atoms' charges, and gives any maximum of the density on a bond between two like atoms of a non-metal or metalloid to those atoms.", "The values leave out spin–orbit coupling.", "The remaining notes are on the crystal's structure and ground state.", "Without spin–orbit coupling, the gap in r²SCAN+rVV10 of a compound of Pb, Bi or Po can be far wider than the real one, as it is in PbTe and Bi₂Te₃.", "With spin–orbit coupling a gap in r²SCAN+rVV10 is usually too narrow, so it needn't be nearer the real one than the gap without."], "structure": {"cell": {"a": 8.795, "b": 4.226, "c": 10.663}, "sites": [["Bi", "4c", 0.1256, 0.25, 0.1285], ["Se", "4c", 0.3313, 0.25, 0.4511], ["I", "4c", 0.0152, 0.25, 0.6735]], "relaxed_in": "r²SCAN+rVV10", "starting_structure": "a measured one from the Crystallography Open Database"}, "values": {"mean_charges_e": {"Bi": 1.13, "Se": -0.65, "I": -0.48}, "mean_basin_volumes_Å3": {"Bi": 25.5, "Se": 30.5, "I": 43.1}}, "ground_state": {"method": "r²SCAN+rVV10", "program": "our DFT code", "energy_above_hull_meV_per_atom": 0, "magnetic_order": "none"}, "run_times": {"this_property": ["Our DFT code, r²SCAN+rVV10 single point with Bader charges (12 atoms, 108 k-points): 43 s on 4 vCPUs (AMD EPYC)."]}}